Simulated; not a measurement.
{"formula": "Sr3Ta4O12", "space_group": "Im-3", "property": "relaxed structure and formation energy", "method": {"name": "r²SCAN", "program": "dft", "known_error": "On oxides and halides in our tests, it missed measured formation enthalpies by 0.07 eV per atom and volumes by 1% on average. Its competing phases and elements may have used any of our builds. Put on one zero, their energies agreed within 0.13 meV per atom in nine of ten, but about one magnetic run in fifty ended in another state."}, "notes": ["A learned potential took the relaxation's first steps, and DFT finished it. No distortion of lower symmetry was looked for, except any that an order of spins or orbitals brings, so the crystal may be unstable against one.", "The values with spin–orbit coupling rest on a further run, with no atom moved. All the others leave it out.", "The hull is built from a list of measured and predicted phases of these elements, in the same method. Most of those were relaxed by a learned potential and then loosely by DFT, which in a few left the potential's cell as it was.", "In our tests the cohesive energies of 22 transition metals missed by 0.4 eV per atom on average, and a compound carries its elements' errors in proportion.", "The states at the Fermi level are averaged over about 0.1 eV.", "The formation energy is relative to fcc Sr (ferromagnetic in r²SCAN, unlike the real metal; the moments lower that metal by about 8 meV per Sr atom), bcc Ta and O₂ molecules."], "structure": {"cell": {"a": 7.988}, "sites": [["Sr", "6b", 0, 0.5, 0.5], ["Ta", "8c", 0.25, 0.25, 0.25], ["O", "24g", 0, 0.2496, 0.2619]], "relaxed_in": "r²SCAN", "before_relaxation": {"source": "a calculated one from the Alexandria database", "space_group": "Im-3", "cell": {"a": 8.057}, "sites": [["Sr", "6b", 0, 0.5, 0.5], ["Ta", "8c", 0.25, 0.25, 0.25], ["O", "24g", 0, 0.248, 0.2632]]}}, "values": {"formation_energy_eV_per_atom": -3.225, "energy_above_hull_meV_per_atom": 26, "cohesive_energy_eV_per_atom": 6.98, "band_gap_eV": 0.0, "states_at_fermi_level_per_eV_per_atom": 0.18, "unenhanced_sommerfeld_coefficient_mJ_per_K2_per_mol_of_atoms": 0.43, "density_g_per_cm3": 7.68, "volume_Å3_per_atom": 13.41, "magnetic_order": "none", "formation_energy_with_spin_orbit_eV_per_atom": -3.223, "band_gap_with_spin_orbit_eV": 0.0, "states_at_fermi_level_with_spin_orbit_per_eV_per_atom": 0.18, "dimensions_of_bonding": 3, "is_polar": false, "nearest_neighbours_Å": {"Ta–O": 2.0, "Sr–O": 2.76}, "neighbours": {"Sr": "12 O (8 at 2.76 and 4 at 2.89 Å) [SrO₁₂ cuboctahedron]", "Ta": "6 O at 2.00 Å [TaO₆ octahedron]", "O": "2 Ta at 2.00 Å (175° apart) and 3 Sr (2 at 2.76 and 1 at 2.89 Å)"}, "shortest_distances_of_other_pairs_Å": {"Sr–Ta": 3.46, "Sr–Sr": 3.99, "Ta–Ta": 3.99}, "lowest_mixture_of_other_formulas": [{"formula": "Sr2Ta2O7", "space_group": "Cmcm", "share_of_atoms": 0.695, "formation_energy_eV_per_atom": -3.331, "structure_is_from": "the Materials Project"}, {"formula": "SrTa2O6", "space_group": "Pnma", "share_of_atoms": 0.284, "formation_energy_eV_per_atom": -3.296, "structure_is_from": "the Materials Project"}, {"formula": "Ta", "space_group": "P-42_1m", "share_of_atoms": 0.021, "formation_energy_eV_per_atom": -0.01, "lies_below_the_elements_reference": true, "structure_is_from": "the Materials Project"}], "energy_above_that_mixture_meV_per_atom": 26}, "notes_on_the_results": {"notes": ["Through its 12 O, Sr shares faces with 4 Sr and 8 Ta, and corners with 8 Sr. Through its 6 O, Ta shares faces with 6 Sr, and corners with 6 Ta (Ta–O–Ta 175°).", "Another structure of this formula, one from Alexandria in space group Im-3m, is level with the crystal, and has nearly the same volume.", "No lower state came from starting with parallel or opposed spins. The first, coarse run had moments, which died in the relaxation.", "Its electrons could fill whole bands, but these overlap the next by at least 1.99 eV."]}, "run_times": {"relaxation_and_ground_state": ["The learned potential PET-MAD, first guess at the structure, which DFT may not use (19 atoms): 16 s on 4 vCPUs (AMD EPYC).", "r²SCAN single point, 5 runs (19 atoms): from 5 s to 14 s (both of those: 5×5×5 k-mesh, spin-polarised, light settings) on 4 vCPUs, summing to 50 s.", "r²SCAN single point, 3 runs (spin-polarised, light settings): from 7 s (19 atoms, 5×5×5 k-mesh) to 15 s (38 atoms, 54 k-points) on 16 vCPUs (AMD EPYC), summing to 29 s.", "r²SCAN relaxation, 3 runs (19 atoms): from 11 s to 22 s (both of those: 6×6×6 k-mesh, spin-polarised, 6 steps) on 16 vCPUs (AMD EPYC), summing to 45 s.", "r²SCAN single point with band energies (19 atoms, 6×6×6 k-mesh, bands at 57 k-points): 17 s on 4 vCPUs (AMD EPYC 9R45).", "r²SCAN single point with density of states (19 atoms, 5×5×5 k-mesh, 10×10×10 k-mesh for the density of states): 6 s on 16 vCPUs (AMD EPYC).", "r²SCAN+SOC single point with density of states (19 atoms, 5×5×5 k-mesh, 10×10×10 k-mesh for the density of states): 4 s on one H100 GPU.", "Together these used 27 vCPU-minutes and 4 s of an H100."]}}